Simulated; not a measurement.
{"formula": "Cd2OS", "space_group": "I-42d", "property": "barrier to an ion's migration", "of": {"ion": "Cd", "charge": 2, "mechanism": "interstitial", "path": "the easiest that leads in all three directions"}, "method": {"name": "r²SCAN in a supercell, on paths from nudged elastic bands in the learned potential PET-MAD", "program": "The DFT code, with UPET 0.3.1 and ASE 3.30 for the paths", "known_error": "For insulators' own interstitials we have compared only four barriers with measurements, and plain r²SCAN was 0.2 to 0.4 eV too low for F in three fluorites, and 0.06 for Ag in AgBr."}, "notes": ["The barrier is the least energy, above the lowest form of one isolated interstitial, at which the hops that were found join into one network in three directions. The energy to make the interstitial, its binding to other defects, and zero-point motion are left out.", "The supercell has 64 atoms and repeats every 11.0 Å, with the crystal's lattice held. The interstitial is made by adding Cd²⁺, against a uniform background charge, so no polaron goes with it.", "The search follows a limited number of forms and hops, and can miss a lower path.", "Fixed settings of the search for hops, unless a run says otherwise: BFGS relaxes the defect's forms to 0.015 eV/Å or for 150 steps, whichever comes first. Each hop is first relaxed halfway along, in up to 5 of the roomiest ways past the atoms in between. Only hops that may bear on a barrier, and a few more, get a band, by one of those ways. Another way gets one only if its middle lies below that band's top, so a lower way can be missed. A band starts with 5 to 9 images between its ends, and has springs of 1 eV/Å² and the improved tangent. FIRE moves it to 0.3 eV/Å or for 25 steps, and then, with its top image climbing and looser limits for the others, to 0.04 eV/Å or for 80 steps. A band that passes a resting place is split there. A top image that hasn't settled is then moved on its own, by BFGS. A hop is given up if its ends relax to other places, if over 0.12 eV/Å is left on its top image, or if an atom jumps over 2.2 Å between images. In a larger cell BFGS relaxes each form and saddle to 0.01 eV/Å or for 110 steps, with a saddle kept from moving along its unstable mode, or along its band if none is found. It counts as lost there if its fastest atom's distance to one of its 4 nearest neighbours changes by over 0.3 Å. Any band still running 120 minutes into the search is stopped, and so is any relaxation at 180 minutes.", "Fixed settings of the denser bands in PET-MAD: up to 12 hops that still have no saddle, and may decide the easiest path or the barrier that was asked for, get such bands from two starts, and keep the lower. Those have 7 to 35 images between their ends, whatever number the run has set, and springs of 5 eV/Å². FIRE moves them whole for up to 250 steps, and only then do their top images climb, by BFGS. They are given up 220 minutes into the search, and in this potential the search's other two limits on time are 180 minutes longer than usual.", "Fixed settings of DFT's correction of a hop: it takes up to 10 quasi-Newton steps, which start from the potential's force constants and move no atom over 0.2 Å. They end once the next is predicted to change the energy by under 0.02 eV, or 0.06 after the last that is allowed, and that change is added. A saddle whose first forces reach 0.15 eV/Å (rms) is also tested by a step off it, if any step is left.", "The remaining notes are on the crystal's structure and ground state.", "The gap of an oxide of Zn, Cd, In or tetravalent Sn in r²SCAN is often half the real one."], "caution": "Some of these results are doubtful; see the notes after them.", "structure": {"cell": {"a": 5.477, "c": 10.806}, "sites": [["Cd", "8d", 0.1973, 0.25, 0.125], ["O", "4a", 0, 0, 0], ["S", "4b", 0, 0, 0.5]], "relaxed_in": "r²SCAN", "starting_structure": "a calculated one from the Alexandria database"}, "values": {"barrier_in_all_three_directions_eV": 0.32, "hops_calculated_in_DFT": [{"between": "form A and form B", "atoms_move_in_step": false, "atoms_move_by_Å": [1.78, 1.48], "saddle_above_the_lowest_form_eV": 0.25}, {"between": "form C and form D", "length_Å": 1.3, "saddle_above_the_lowest_form_eV": 0.3}, {"between": "form B and form C", "atoms_move_by_Å": [1.36, 1.17], "saddle_above_the_lowest_form_eV": 0.32}, {"between": "form A and form D", "atoms_move_by_Å": [1.69, 1.64], "saddle_above_the_lowest_form_eV": 0.32}, {"between": "form A and form D", "atoms_move_by_Å": [2.12, 1.3], "saddle_above_the_lowest_form_eV": 0.36}, {"between": "form B and form D", "atoms_move_by_Å": [1.78, 1.62, 1.3], "saddle_above_the_lowest_form_eV": 0.39}, {"between": "form A and form B", "atoms_move_by_Å": [2.75, 1.36], "saddle_above_the_lowest_form_eV": 0.41}, {"between": "form A and form D", "atoms_move_by_Å": [2.0, 1.3], "saddle_above_the_lowest_form_eV": 0.41}], "energy_above_the_lowest_form_eV": {"form A": 0.0, "form B": 0.25, "form C": 0.26, "form D": 0.29}, "neighbours_of_the_ion_that_moves_farthest": {"at_the_limiting_saddle": "2 O at 2.15 to 2.47 Å and 3 S at 2.57 to 2.90 Å", "nearest_other_atom_there": "Cd at 2.92 Å", "nearest_O_there_had_they_not_moved": "2.06 to 2.47 Å", "nearest_O_when_it_is_on_its_lattice_site": "2 at 2.21 Å"}, "by_the_learned_potential_alone": {"barrier_in_all_three_directions_without_size_correction_eV": 0.34, "energies_along_the_limiting_hop_without_size_correction_eV": [0.0, 0.08, 0.19, 0.25, 0.28, 0.3, 0.28], "limiting_hop_bows_by_Å": 0.0}}, "ground_state": {"method": "r²SCAN", "program": "dft", "energy_above_hull_meV_per_atom": 72, "magnetic_order": "none"}, "notes_on_the_results": {"notes": ["The potential's own figures, the hops' lengths and the neighbours at the saddle come from structures that the learned potential PET-MAD relaxed and DFT didn't. The potential was trained on r²SCAN, and has no notion of charge.", "As the potential relaxes it in this supercell, without DFT, the interstitial can rest in several forms. Form A is at (0.25, 0.25, 0.38), with 2 O at 2.23 Å and 2 S at 2.47 Å. Form B, which is 0.20 eV higher, is a pair of Cd atoms 2.89 Å apart, in place of one on a site of Cd. Form C, which is 0.28 eV higher, is at (0.00, 0.00, 0.25), with 3 O at 2.51 to 2.56 Å, 3 S at 2.61 to 2.66 Å and 4 Cd at 2.78 to 2.84 Å. Form D, which is 0.28 eV higher, is a pair of Cd atoms 2.87 Å apart, in place of one on a site of Cd.", "For the lowest interstitial, the limiting saddle, the other forms and 2 of the other saddles, DFT's energy is that of a structure which the potential relaxed and DFT didn't, since DFT's forces on it were already small.", "The barrier isn't corrected for the strain between the defect and its periodic copies, which is often worth 0.1 eV. The potential's correction, from a cell of 320 atoms (20.4 Å), wasn't applied, since not every form and saddle could be followed into that cell.", "On the potential's interstitial and saddle, r²SCAN found forces of 0.06 eV/Å (rms), for which the change from relaxing, under 0.02 eV, was only estimated.", "Of 34 candidate hops, the potential has a finished band for 18. The search dropped 11 of the 34 beforehand, for lying over about 5 eV halfway or for sliding to another resting place. With no correction for the cell's size, it has the limiting hop's top at 0.30 eV. The lowest hops that this calculation left to the potential are one from form A to form B, in which 2 atoms move together, by 1.47 and 1.36 Å, with its top at 0.25 eV; one from form C to form D, in which 2 atoms move together, by 2.33 and 1.69 Å, at 0.39 eV; one from form B to form C, in which 2 atoms move together, by 1.78 and 1.24 Å, at 0.39 eV. Those with no finished band include one from form C to form C, in which 2 atoms move, by 2.22 and 2.22 Å, whose roughly relaxed middle lies at 0.38 eV.", "The easiest path, which crosses the crystal along a, or along a like direction in a separate row, takes 0.26 eV with a size correction, by a calculation that rests partly on structures which only the potential relaxed.", "In the supercell the potential has 0.25 eV for the saddle that limits its own easiest path, and on the same structures, with no atom moved, a second potential, PET-OMat, has 0.29 eV."]}, "run_times": {"this_property": ["The learned potential PET-MAD, relaxations and nudged elastic bands for an interstitial's hops, then single points of the smaller cell in PET-OMat (65 atoms, at least 18 paths, minima and saddles relaxed again with 321 atoms): 17 min on 16 vCPUs (AMD EPYC).", "The learned potential PET-MAD, finite-difference Hessian to precondition DFT's steps, 12 runs (65 atoms): 45 to 62 s each on 4 vCPUs, summing to 11 min.", "r²SCAN single point, 17 runs (65 atoms, 9 k-points, charged cell): 26 to 53 s each on 16 vCPUs (AMD EPYC), summing to 8.8 min.", "Together these used 7.6 vCPU-hours."]}}